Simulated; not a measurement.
{"formula": "Sr2Rh3Si", "space_group": "R-3m", "property": "electric field gradients and quadrupole couplings", "method": {"name": "r²SCAN", "program": "dft", "known_error": "In our tests on 74 crystals, 83 quadrupole couplings of various elements lay typically 10% from the measured ones, and within 25% four times in five, though small ones can be far off."}, "notes": ["The gradients are for atoms at rest. Vzz is the tensor's principal value of largest size. A coupling is the size of eQVzz/h, for the isotope's tabulated quadrupole moment Q (Stone, IAEA, INDC(NDS)-0833, 2021)."], "caution": "Some of these results are doubtful; see the notes after them.", "structure": {"cell": {"a": 5.676, "c": 11.938}, "sites": [["Sr", "6c", 0, 0, 0.3721], ["Rh", "9d", 0.5, 0, 0.5], ["Si", "3a", 0, 0, 0]], "relaxed_in": "r²SCAN", "starting_structure": "a calculated one from the Alexandria database"}, "values": {"sites": {"Sr": {"Vzz_1e21_V_per_m2": 3.54, "asymmetry": 0.0, "Vzz_axis": "along c (towards a neighbouring Sr)", "isotope": "87Sr", "quadrupole_coupling_size_MHz": 26.1, "highest_NQR_line_MHz": 4.35}, "Rh": {"Vzz_1e21_V_per_m2": -8.72, "asymmetry": 0.5}, "Si": {"Vzz_1e21_V_per_m2": -2.7, "asymmetry": 0.0}}}, "ground_state": {"method": "r²SCAN", "program": "dft", "energy_above_hull_meV_per_atom": 50, "magnetic_order": "none"}, "notes_on_the_results": {"notes": ["At Rh and Si, a coarser mesh of k-points may change the gradient by up to a quarter, or by 0.04 × 10²¹ V/m² where it is small."]}, "run_times": {"this_property": ["r²SCAN single point with electric field gradients (6 atoms, 16×16×16 k-mesh): 11 s on 16 vCPUs (AMD EPYC).", "r²SCAN single point with electric field gradients (6 atoms, 13×13×13 k-mesh): 12 s on 4 vCPUs (AMD EPYC).", "Together these used 3.7 vCPU-minutes."]}}